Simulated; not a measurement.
{"formula": "Hf3Co7Ni2", "space_group": "R-3m", "property": "magnetocrystalline anisotropy and orbital moments", "method": {"name": "r²SCAN with spin–orbit coupling, in the projected form, by second variation, summed by tetrahedra, without the spins' canting", "program": "dft", "known_error": "On 20 ferromagnetic metals in our tests, given their measured structures and orders, it had the measured easy direction for 16 and the anisotropy constant within a factor of two for 10, but another order can reverse its sign. r²SCAN has no unique form for spins that can tilt. On 60 random magnets with small cells, in the DFT code but with smearing, older PAW data and coarser k-meshes, the spin–orbit part in its multicollinear form, which we trust less, differed from the projected form's by a median of 21%, and had the other sign for 6."}, "notes": ["The anisotropy field is 2K/M, the magnetic hardness is √(K/μ₀M²), and the bound on the energy product is for a coercivity as large as that field.", "The anisotropy is for 0 K, and includes the dipolar energy. We haven't tested the orbital moments against measurements.", "An element's sites are numbered as they come in the structure.", "The remaining notes are on the crystal's structure and ground state.", "r²SCAN puts the magnetic metals Cr, Fe and Co too low in energy beside many of their compounds, so one that has been made can seem unstable, most of all where that element is among its competing phases.", "r²SCAN can give a metal moments that are too large, or that the real one lacks, and can choose the wrong order."], "caution": "Some of these results are doubtful; see the notes after them.", "values": {"anisotropy_constant_MJ_per_m3": 0.11, "anisotropy_energy_meV_per_magnetic_atom": 0.015, "easy_axis": "c", "direction_is_clear_of_the_k_point_error": true, "anisotropy_field_T": 0.41, "magnetic_hardness_parameter": 0.56, "bound_on_the_energy_product_kJ_per_m3": 85, "spin_magnetisation_T": 0.65, "orbital_moments_μB": {"spins along c": {"Hf1": -0.004, "Hf2": -0.026, "Co1": 0.101, "Co2": 0.076, "Ni": 0.013}, "spins along a": {"Hf1": -0.016, "Hf2": -0.039, "Co1": 0.088, "Co2": 0.077, "Ni": 0.003}}}, "structure": {"cell": {"a": 4.716, "c": 24.407}, "sites": [["Hf", "3a", 0, 0, 0], ["Hf", "6c", 0, 0, 0.1374], ["Co", "3b", 0, 0, 0.5], ["Co", "18h", 0.1664, 0.8336, 0.2512], ["Ni", "6c", 0, 0, 0.3333]], "relaxed_in": "r²SCAN", "starting_structure": "a calculated one from the Alexandria database"}, "ground_state": {"method": "r²SCAN", "program": "dft", "energy_above_hull_meV_per_atom": 49, "magnetic_order": "ferromagnetic"}, "notes_on_the_results": {"notes": ["Spin–orbit coupling is added to the collinear state by second variation. In r²SCAN the spin moments within atomic spheres are Hf1 −0.17, Hf2 −0.29, Co1 1.35, Co2 1.56, Ni 0.19 μB.", "The easy axis is c. Spins at right angles to it, along a, cost 0.0151 meV per magnetic atom more, so K = 0.108 MJ/m³, to within about 0.054 from the k-points and how they are summed.", "In meV per magnetic atom, the energy along a less that along c is made of +0.0287 from spin–orbit coupling in second variation with smearing, −0.0048 from removing the smearing and −0.0088 from the dipolar fields between the atoms (without a sample's shape). Half the change in each element's spin–orbit energy is Hf −0.0567, Co +0.0607, Ni +0.0161. That splits what two elements cause together equally between them, and would add up to the first part if second order were exact.", "Orbital moments are means over a site's atoms, projected on orthogonalised (Löwdin) atomic orbitals, in second variation, and positive where parallel to the atom's spin.", "The elements' parts nearly cancel, so second variation may be far off a self-consistent result.", "The dipolar part is summed over the spin density of the run without spin–orbit coupling. It leaves out each atom's field on itself, taking an atom to be all the points that lie nearest to it. With touching spheres as the atoms, it would be −0.0080 meV per magnetic atom, in place of −0.0088.", "In its projected form, r²SCAN sees the spin density only along the direction that is being tested, so a tilt of the spins away from that direction has no exchange field. Symmetry lets the spins cant when they lie along some of these directions. The projected form leaves out the energy of that canting, which can exceed the whole anisotropy, and reverse its sign.", "The finest k-mesh has 2,048 points. The directions' energies are summed on it by tetrahedra, which have no smearing but converge more slowly with the k-mesh. The density, the spin and orbital moments and the elements' shares have a Gaussian smearing of 0.1 eV. The PAW data and the cutoff, of 561 eV, are the defaults of the DFT code."]}, "run_times": {"this_property": ["r²SCAN single point (12 atoms, 256 k-points, spin-polarised): 35 s on 4 vCPUs (Intel Xeon).", "NumPy and SciPy, dipolar sum over the spin density: 7 s on 4 vCPUs (Intel Xeon).", "r²SCAN single point with force-theorem magnetic anisotropy, continued from the converged state (12 atoms, 256 k-points, 2,048-point k-mesh for the non-self-consistent bands, spin-polarised): 5.9 min on 4 vCPUs (Intel Xeon).", "Together these used 26 vCPU-minutes."]}}